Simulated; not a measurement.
{"formula": "CoV3Sb2(PO4)6", "space_group": "P1", "property": "Mössbauer parameters", "of": {"nucleus": "121Sb"}, "method": {"name": "r²SCAN", "program": "dft", "known_error": "In our tests its isomer shifts missed 16 measured ones by 0.5 mm/s on average, and its quadrupole couplings missed 83 measured ones of various elements, three of them Sb's, by 10% in the median."}, "notes": ["The parameters are for atoms at rest. Velocities are for the γ ray of 37.13 keV. They are calculated without the U, on the structure and in the magnetic order that r²SCAN+U gave. The coupling is eQVzz, for the ground level's tabulated quadrupole moment Q of −543 mb (Stone, IAEA, INDC(NDS)-0833, 2021). A site's number counts its element's sites in the structure's order.", "The hyperfine field rests on the calculated magnetic order, leaves out its orbital and dipolar parts, and isn't given as a value. At Sb in Pd₂MnSb it was 15% too large (Phys. Rev. C 13, OSTI 7362589).", "The isomer shift is against InSb, from the density at the nucleus by a straight line that is fitted to the measured shifts of 16 sites. In our tests that line put InSb itself at +0.47 mm/s, and not at zero. How well it ranks similar crystals hasn't been tested.", "Spin–orbit coupling is left out, which can move the gradients at and beside Sb. In our tests it moved some heavy elements' by next to nothing, and Bi's in Bi₂Se₃ by over half.", "The gradients are those of the magnetic state, whose order, uneven filling of the orbitals or slight distortion can give a site a gradient or an asymmetry that the structure's symmetry forbids.", "The remaining notes are on the crystal's structure and ground state.", "In our tests on oxides, the gap in r²SCAN with a U missed measured ones by 0.5 eV on average, and was about as often too wide as too narrow.", "r²SCAN+U can choose the wrong magnetic order, or give one to a crystal that really has none.", "With a U, an order of the d orbitals can distort a crystal far more than it really does."], "caution": "The crystal's structure or ground state is in some doubt; see the notes after the results.", "structure": {"cell": {"a": 8.49, "b": 8.493, "c": 8.953, "alpha": 61.99, "beta": 61.84, "gamma": 60.06}, "sites": [["Co", "1a", 0, 0, 0], ["V", "1a", 0.3096, 0.3046, 0.0791], ["V", "1a", 0.5055, 0.5046, 0.4824], ["V", "1a", 0.8127, 0.8044, 0.5734], ["Sb", "1a", 0.1371, 0.1369, 0.5861], ["Sb", "1a", 0.637, 0.6358, 0.0852], ["P", "1a", 0.1223, 0.409, 0.7665], ["P", "1a", 0.2047, 0.9075, 0.2637], ["P", "1a", 0.4155, 0.7017, 0.7622], ["P", "1a", 0.6266, 0.2044, 0.2575], ["P", "1a", 0.7017, 0.1178, 0.7648], ["P", "1a", 0.9102, 0.622, 0.2609], ["O", "1a", 0.0581, 0.842, 0.4349], ["O", "1a", 0.0974, 0.4548, 0.2369], ["O", "1a", 0.1389, 0.2138, 0.7689], ["O", "1a", 0.1549, 0.3767, 0.9313], ["O", "1a", 0.2021, 0.0919, 0.2525], ["O", "1a", 0.2079, 0.8989, 0.0971], ["O", "1a", 0.2187, 0.8755, 0.7654], ["O", "1a", 0.2836, 0.4592, 0.5928], ["O", "1a", 0.3919, 0.5364, 0.9261], ["O", "1a", 0.4115, 0.7478, 0.2831], ["O", "1a", 0.4557, 0.2042, 0.2417], ["O", "1a", 0.4645, 0.6604, 0.5893], ["O", "1a", 0.5378, 0.142, 0.9322], ["O", "1a", 0.5549, 0.4099, 0.2825], ["O", "1a", 0.565, 0.7656, 0.7379], ["O", "1a", 0.6599, 0.2814, 0.5941], ["O", "1a", 0.6697, 0.053, 0.4241], ["O", "1a", 0.752, 0.5531, 0.2812], ["O", "1a", 0.7636, 0.9282, 0.7423], ["O", "1a", 0.7949, 0.2141, 0.089], ["O", "1a", 0.856, 0.6509, 0.4357], ["O", "1a", 0.8775, 0.1344, 0.768], ["O", "1a", 0.8954, 0.7982, 0.1002], ["O", "1a", 0.9312, 0.559, 0.7503]], "relaxed_in": "r²SCAN+U (U = 2.3 eV on Co and 1 eV on V)", "starting_structure": "a calculated one from the Materials Project"}, "values": {"sites": {"Sb1": {"isomer_shift_mm_per_s": -6.68, "quadrupole_coupling_mm_per_s": 13.21, "Vzz_1e21_V_per_m2": -30.1, "asymmetry": 0.02, "Vzz_axis": "at 47° to its shortest bond (to O)", "contact_hyperfine_field_T": null}, "Sb2": {"isomer_shift_mm_per_s": -7.51, "quadrupole_coupling_mm_per_s": 14.96, "Vzz_1e21_V_per_m2": -34.1, "asymmetry": 0.01, "Vzz_axis": "at 44° to its shortest bond (to O)", "contact_hyperfine_field_T": null}}, "mean_isomer_shift_mm_per_s": -7.1}, "ground_state": {"method": "r²SCAN+U", "program": "dft", "energy_above_hull_meV_per_atom": 62, "magnetic_order": "ferromagnetic", "kind_of_order_is_decided_in_this_method": false}, "notes_on_the_results": {"notes": ["At Sb1 the calculation gives a contact hyperfine field of +0.3 T, counted as positive along the crystal's net spin moment.", "At Sb2 the calculation gives a contact hyperfine field of zero.", "By Löwdin's projections, Sb1's valence shell holds 1.81 s and 1.59 p electrons, of which the p orbital along the axis of Vzz holds 0.70 electrons, and the two across it 0.45 each on average; Sb2's valence shell holds 1.83 s and 1.54 p electrons, of which the p orbital along the axis of Vzz holds 0.68 electrons, and the two across it 0.43 each on average. These counts move charge from anions to cations, so they compare only between sites with like neighbours, and to about 0.03 electron. In our tests such counts followed large changes of a gradient, but not always those of about 10%. In a few test crystals an s electron was worth about −19 mm/s of shift, and a p electron +1.", "The remaining notes are on the crystal's structure and ground state.", "The crystal's relaxation began in space group R3 with 36 atoms in the primitive cell, and didn't keep that symmetry.", "The magnetic order is undecided, since the lowest states are too close to rank with confidence.", "The electrons with a U may settle in several states, and this is the lowest that a search found in this cell."]}, "run_times": {"this_property": ["r²SCAN single point, 3 runs (36 atoms, spin-polarised): from 92 s (3×3×3 k-mesh) to 6.0 min (108 k-points) on 16 vCPUs (AMD EPYC), summing to 12 min.", "r²SCAN single point with electric field gradients (36 atoms, 108 k-points, spin-polarised): 5.3 min on 16 vCPUs (AMD EPYC).", "Together these used 4.6 vCPU-hours."]}}